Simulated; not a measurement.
{"formula": "RuIn3", "space_group": "P4_2/mnm", "property": "point defect", "of": {"defect": "C on In's site", "site": ["In", "4c", 0, 0.5, 0]}, "method": {"name": "DD-RSH-CAM supercell at one k-point, with the atoms held where r²SCAN left them after a search in PBEsol, and corrected for its size", "program": "VASP 6.6.1, with our DFT code for the band gap and the permittivities, our DFT code for the step to the valence-band top, and pydefect 0.10.1 for the correction", "known_error": "Seventeen donors' levels were 0.19 eV from measured ones on average, but the six deeper than 0.1 eV were 0.4 off and the worst 1.7. Any check of this hybrid's levels against measurement, here or in the notes, used r²SCAN's step from the supercell's highest filled level to the valence-band top. None was repeated with the hybrid's own step, which is used here. That step is calculated in our DFT code, and is taken to be the same in VASP."}, "notes": ["Charges from +1 to −1 were calculated, in a supercell of 48 atoms whose images lie 9.9 Å apart. There, at one mean-value k-point, away from Γ, VASP relaxed eleven defect structures with PBEsol, and then, with r²SCAN, the best at each charge that the defect held. A relaxation stops, often at its first step in the second functional, once it is predicted to gain under 4 meV more in the first or 8 meV in the second, and that gain is counted. One that runs out of steps may have up to 50 meV left. The size correction (after Kumagai and Oba) uses a static permittivity of 35 to 39 by axis. Of two sites it is on the one that is lowest at a charge of +1, by 0.58 eV in PBEsol. Its other charges were started only there, and on another site its levels may differ.", "Only the nearest neighbours are listed, so longer bonds may be left out.", "The remaining notes are on the crystal's structure and ground state.", "In an intermetallic compound, boride, carbide or silicide of a transition metal, the gap in r²SCAN can be too wide as well as too narrow."], "caution": "Some of these results are doubtful; see the notes after them.", "values": {"host_band_gap_eV": 0.37, "stable_charges": [1, 0], "transition_levels": [{"charges": "+1/0", "above_valence_band_eV": 0.19, "below_conduction_band_eV": 0.19}]}, "structure": {"cell": {"a": 7.023, "c": 7.298}, "sites": [["Ru", "4f", 0.1561, 0.1561, 0], ["In", "4c", 0, 0.5, 0], ["In", "8j", 0.3449, 0.3449, 0.2636]], "relaxed_in": "r²SCAN", "starting_structure": "a calculated one from the Materials Project"}, "ground_state": {"method": "r²SCAN", "program": "our DFT code", "energy_above_hull_meV_per_atom": 0, "magnetic_order": "none"}, "notes_on_the_results": {"notes": ["VASP then ran DD-RSH-CAM on two of the defect's structures and on the perfect cell, with the atoms held. Those are the states that were stable in r²SCAN or might become so, and the hybrid hasn't tested any other charge. The valence-band top is the perfect cell's highest level, moved by DD-RSH-CAM's own step from its k-point to the true top, and the gap of 0.4 eV is DD-RSH-CAM's by our DFT code. The step from the perfect cell's highest filled level to the valence-band top is 0.46 eV, by two DD-RSH-CAM runs in our DFT code on r²SCAN's structures: the perfect supercell at its one k-point, and the crystal's own cell on a k-mesh. Having only one k-point shifts that level, usually downwards through the exact exchange, and counting the step from it cancels that error. DD-RSH-CAM's share of exact exchange falls from 100% at short range to 5% at long range, which is the inverse of the crystal's electronic permittivity, and is half way between at 0.4 Å. Where a band edge is made of d levels whose shell isn't full, DD-RSH-CAM's gap can be far too wide: by 1 to 3 eV in the monoxides from MnO to NiO (Liu et al., 2020, J. Phys.: Condens. Matter 32, 015502). In our tests it is 0.7 eV too wide in TiO₂, whose shell is empty, and in LiCoO₂, whose cobalt has no moment, it is 6.5 eV where HSE06 gives 4.2.", "As the Fermi level rises through the gap, the defect's charge goes from +1 to 0. (+1/0) lies 0.19 eV above the valence-band top and 0.19 eV below the conduction-band bottom. No negative state was found to be stable in the gap.", "Counting from the valence-band top, the study from r²SCAN's energies, in HSE06's gap of 0.6 eV, has (+1/0) not settled.", "At a charge of +1, it has 2 Ru at 1.85 to 1.92 Å and 4 In at 3.07 to 3.26 Å, where In had 2 Ru at 2.65 Å and 4 In at 3.17 Å, and one Ru atom has moved 0.9 Å towards the defect's site. At a charge of 0, with one unpaired electron and 52% of the atoms' spin on two Ru, it has 2 Ru at 1.84 to 1.92 Å and 4 In at 3.05 to 3.27 Å, where In had 2 Ru at 2.65 Å and 4 In at 3.17 Å, and one Ru atom has moved 0.9 Å towards the defect's site.", "At a charge of 0 the structure wasn't relaxed in the hybrid, and may spread the electron too far in so polar a crystal, so its level may be deeper."]}, "run_times": {"this_property": ["Our DFT code, r²SCAN DFPT permittivity and Born charges with their ground state (16 atoms, 108 k-points, 108-point k-mesh for the density and further k-points of its own for the field's response): 41 s on 16 vCPUs (AMD EPYC).", "Our DFT code, RPA@r²SCAN dielectric matrix at one q-point with its ground state (16 atoms, 2 k-points, 1,502 empty bands, 150 eV screening cutoff): 52 s on 16 vCPUs (AMD EPYC).", "Our DFT code, DD-RSH-CAM single point (16 atoms, 54 k-points): 89 s on 16 vCPUs (AMD EPYC).", "Our DFT code, DD-RSH-CAM's screened stand-in single point with band energies (16 atoms, 54 k-points, bands at 7 k-points): 4.3 min on 16 vCPUs (AMD EPYC).", "Our DFT code, r²SCAN single point (16 atoms, 36 k-points): 10 s on 4 vCPUs (AMD EPYC).", "Our DFT code, HSE06 single point with band energies (16 atoms, 54 k-points, bands at 7 k-points): 4.2 min on 16 vCPUs (AMD EPYC).", "Our DFT code, r²SCAN single point with band energies (16 atoms, 54 k-points, bands at 4 k-points): 9 s on 4 vCPUs (AMD EPYC).", "Our DFT code, r²SCAN DFPT Γ-point phonons, permittivity and Born charges with their ground state (16 atoms, 108 k-points, 108-point k-mesh for the density and further k-points of its own for the field's response): 2.0 min on 16 vCPUs (AMD EPYC).", "pydefect, finite-size charge corrections, 11 runs: 2 to 3 s each on 4 vCPUs, summing to 23 s.", "Our DFT code, DD-RSH-CAM single point of the perfect supercell for the step to the valence-band top (48 atoms, 1 k-point): 16 s on 16 vCPUs (Intel Xeon).", "Our DFT code, DD-RSH-CAM single point with band edges for the step to the valence-band top (16 atoms, 64 k-points): 21 s on 16 vCPUs (Intel Xeon).", "Its runs, timed or not, include those on the perfect crystal, and the semilocal search for the defect's structures."]}}